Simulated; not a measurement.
{"formula": "BaBr2", "space_group": "Pnma", "property": "relaxed structure and ground state", "method": {"name": "PBEsol", "program": "dft", "in_general": "The crystal is relaxed with density functional theory in a plane-wave PAW code, using PBEsol, a GGA functional, with spin. DFT starts from a learned potential's guess (PET-MAD or PET-OMat) where that lies near the starting structure, and from the starting structure too where the guess goes far. A few collinear magnetic orders are tried wherever a moment survives, and the relaxation keeps the starting symmetry unless such an order lowers it. All this is at 0 K, for perfectly ordered crystals, without zero-point energy, spin–orbit coupling, a Hubbard U or long-range dispersion forces."}, "structure": {"cell": {"a": 8.153, "b": 4.902, "c": 9.83}, "sites": [["Ba", "4c", 0.2476, 0.25, 0.1178], ["Br", "4c", 0.0277, 0.25, 0.8307], ["Br", "4c", 0.143, 0.25, 0.4298]], "relaxed_in": "PBEsol", "starting_structure": "a measured one from the Crystallography Open Database", "before_relaxation": {"space_group": "Pnma", "cell": {"a": 8.276, "b": 4.956, "c": 9.919}, "sites": [["Ba", "4c", 0.2447, 0.25, 0.1149], ["Br", "4c", 0.0284, 0.25, 0.8401], ["Br", "4c", 0.1422, 0.25, 0.4272]]}}, "values": {"volume_Å3_per_atom": 32.74, "density_g_per_cm3": 5.02, "formation_energy_eV_per_atom": -2.251, "band_gap_eV": 4.11, "least_direct_gap_eV": 4.11, "magnetic_order": "none"}, "measured": ["Measured at an unlisted temperature: a = 8.276 Å, b = 4.956 Å and c = 9.919 Å (Brackett et al., Journal of Physical Chemistry 67, 2132, 1963; COD 1527183). The relaxed volume is 3.4% smaller. In the measured cell, the relaxed fractional coordinates put every atom within 0.10 Å of its measured place."], "notes_on_the_results": {"notes": ["Relaxed BaBr₂: space group Pnma, 12 atoms in the primitive cell, 32.74 Å³ per atom, 5.02 g/cm³", "Neighbours: Ba has 9 Br at 3.18 to 3.71 Å. Br1 has 5 Ba (1 at 3.34, 2 at 3.36 and 2 at 3.71 Å). Br2 has 4 Ba (1 at 3.18, 2 at 3.20 and 1 at 3.26 Å).", "Formation energy: −2.251 eV per atom, from bcc Ba (space group Im-3m) and solid Br₂ (space group Cmce).", "Magnetism: no moments survive from a start with parallel spins.", "Band gap (PBEsol): 4.11 eV, direct, at Γ."]}, "run_times": {"this_calculation": ["PBEsol single point, 2 runs (12 atoms): 6 s (24 k-points, spin-polarised) and 6 s (108 k-points) on 4 vCPUs (AMD EPYC).", "PBEsol relaxation (12 atoms, 24 k-points, 5 steps): 8 s on 4 vCPUs (AMD EPYC).", "PBEsol single point with band energies, 2 runs (12 atoms, 45 k-points): 6 s (bands at 14 k-points) and 12 s (bands at 54 k-points) on 4 vCPUs (AMD EPYC).", "Together these used 2.5 vCPU-minutes."]}}